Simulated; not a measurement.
{"formula": "La2Pd6P", "space_group": "R-3m", "property": "orbital make-up of the electronic states", "method": {"name": "r²SCAN, with Löwdin's projections of the states", "program": "our DFT code", "known_error": "In our tests on 61 crystals, our DFT code and VASP agreed within 0.05 eV on a centre and 1 point on a share nine times in ten, but another choice of orbitals often changes a share by 10 to 60% of itself, and typically moves a centre by 0.1 eV, or by 0.3 for an early metal's d and 0.7 for a metal's p."}, "notes": ["Our DFT code projects the states on free atoms' orbitals, made orthogonal by Löwdin's method, and our own script averages over energy, so counts and shares are approximate.", "A shell's centre is the mean energy of the middle 80% of its filled states, over all its element's atoms, and its marks are the means around their 10% and 90% points. Its count includes its share of the bonds, so a formally empty shell has one too.", "Energies are from the Fermi level, and states are counted down to −12 eV, or −17 for La 5d and P 3p. A shell may have gaps between its marks, so its centre is a mean and needn't be a level. Weight in a distant band can pull a mark far out, and the centre too.", "Densities of states are of both spins, and are converged to about 5%, except beside narrow peaks and in dips. Those at the Fermi level are averaged over about 0.1 eV, so beside a steep edge they take in its tail.", "The rest of the states lies in shells that aren't named, such as most elements' outer s, or in no orbital, as between the atoms. Most metals' empty p shells aren't projected on, so their neighbours' counts and shares take in part of that weight.", "The d shell of La is wide enough to take in part of the neighbours' states, so its weight in the filled states and at the Fermi level can be too high.", "The f shell of La is empty in the free atom, so its count is mixed in from other states, and its weight in the filled states and at the Fermi level depends much on the projection."], "structure": {"cell": {"a": 5.811, "c": 17.119}, "sites": [["La", "6c", 0, 0, 0.2669], ["Pd", "18h", 0.1638, 0.8362, 0.566], ["P", "3a", 0, 0, 0]], "relaxed_in": "r²SCAN", "starting_structure": "a calculated one from the Alexandria database"}, "values": {"filled_shells": {"La 5d": {"electrons_per_atom": 2.0, "centre_eV": -3.27, "lower_mark_eV": -5.4, "upper_mark_eV": -0.5}, "La 4f": {"electrons_per_atom": 0.2, "centre_eV": -2.81, "lower_mark_eV": -4.6, "upper_mark_eV": -0.6}, "Pd 4d": {"electrons_per_atom": 9.2, "centre_eV": -3.39, "lower_mark_eV": -4.9, "upper_mark_eV": -1.9}, "P 3p": {"electrons_per_atom": 3.6, "centre_eV": -4.61, "lower_mark_eV": -6.5, "upper_mark_eV": -0.9}}, "states_at_the_fermi_level_per_eV_per_atom": 0.56, "mean_states_per_eV_per_atom_in_ranges_from_the_fermi_level": {"−1.5 to 0 eV": 0.32, "−0.3 to 0 eV": 0.49, "0 to 0.3 eV": 0.5, "0 to 1.5 eV": 0.5}, "shares_at_the_fermi_level_percent": {"Pd 4d": 35, "La 5d": 27, "P 3p": 11, "La 4f": 3, "the rest": 25}, "states_at_the_fermi_level_per_eV_per_atom_of_its_element": {"La 5d": 0.67, "La 4f": 0.071, "Pd 4d": 0.29, "P 3p": 0.55}}, "ground_state": {"method": "r²SCAN", "program": "our DFT code", "energy_above_hull_meV_per_atom": 28, "magnetic_order": "none"}, "notes_on_the_results": {"notes": ["Within 1.5 eV of the Fermi level the density of states, per eV and atom and averaged over about 0.1 eV, is highest (0.80) at +1.45 eV. Within 1.5 eV of the Fermi level it is lowest (0.18) at −1.10 eV."]}, "run_times": {"this_property": ["Our DFT code, r²SCAN single point with density of states (9 atoms, 8×8×8 k-mesh, 14×14×14 k-mesh for the density of states): 20 s on 16 vCPUs (AMD EPYC)."]}}